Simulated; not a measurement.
{"formula": "CuInMo2O8", "space_group": "C2/c", "property": "orbital make-up of the electronic states", "method": {"name": "r²SCAN, with Löwdin's projections of the states", "program": "our DFT code", "known_error": "In our tests on 61 crystals, our DFT code and VASP agreed within 0.05 eV on a centre and 1 point on a share nine times in ten, but another choice of orbitals often changes a share by 10 to 60% of itself, and typically moves a centre by 0.1 eV, or by 0.3 for an early metal's d and 0.7 for a metal's p."}, "notes": ["Our DFT code projects the states on free atoms' orbitals, made orthogonal by Löwdin's method, and our own script averages over energy, so counts and shares are approximate.", "A shell's centre is the mean energy of the middle 80% of its filled states, over all its element's atoms, and its marks are the means around their 10% and 90% points. Its count includes its share of the bonds, so a formally empty shell has one too.", "What a shell has below the lowest energy that is counted, as in the 2s bands of N, O and F, is left out, so its count can be short.", "Energies are from the valence-band top, and states are counted down to −12 eV, or −17 for In 5s. A shell may have gaps between its marks, so its centre is a mean and needn't be a level. Weight in a distant band can pull a mark far out, and the centre too.", "The shares of the highest filled and the lowest empty state are means over any states that are degenerate with them. Those within 0.3 eV can differ, since a flatter band nearby can outweigh that state.", "The rest of the states lies in shells that aren't named, such as most elements' outer s, or in no orbital, as between the atoms. Most metals' empty p shells aren't projected on, so their neighbours' counts and shares take in part of that weight.", "These states are calculated without spin–orbit coupling, which would split In 5p.", "The remaining notes are on the crystal's structure and ground state.", "r²SCAN puts Cu's and Ag's filled d levels too high, so such a compound's gap is typically 0.8 to 1.5 eV too narrow, and can close."], "structure": {"cell": {"a": 9.552, "b": 11.612, "c": 4.94, "beta": 91.05}, "sites": [["Cu", "4e", 0, 0.1559, 0.25], ["In", "4e", 0, 0.6571, 0.25], ["Mo", "8f", 0.2398, 0.0915, 0.7515], ["O", "8f", 0.1175, 0.1883, 0.5927], ["O", "8f", 0.1299, 0.3152, 0.1018], ["O", "8f", 0.1456, 0.4489, 0.5556], ["O", "8f", 0.1397, 0.0518, 0.0567]], "relaxed_in": "r²SCAN", "starting_structure": "a measured one from the Crystallography Open Database"}, "values": {"filled_shells": {"Cu 3d": {"electrons_per_atom": 9.5, "centre_eV": -1.07, "lower_mark_eV": -3.5, "upper_mark_eV": -0.3}, "In 5s": {"electrons_per_atom": 0.5, "centre_eV": -7.37, "lower_mark_eV": -8.4, "upper_mark_eV": -4.0}, "In 5p": {"electrons_per_atom": 0.7, "centre_eV": -6.01, "lower_mark_eV": -7.6, "upper_mark_eV": -3.6}, "Mo 4d": {"electrons_per_atom": 3.4, "centre_eV": -6.1, "lower_mark_eV": -7.7, "upper_mark_eV": -2.6}, "O 2p": {"electrons_per_atom": 4.8, "centre_eV": -4.71, "lower_mark_eV": -7.2, "upper_mark_eV": -2.8}}, "shares_within_0.3_eV_of_the_valence_band_top_percent": {"Cu 3d": 69, "O 2p": 19, "Mo 4d": 8, "the rest": 3}, "shares_within_0.3_eV_of_the_conduction_band_bottom_percent": {"Mo 4d": 62, "O 2p": 21, "In 5s": 7, "Cu 3d": 4, "In 5p": 1, "the rest": 6}, "shares_of_the_highest_filled_state_percent": {"Cu 3d": 70, "O 2p": 23, "Mo 4d": 4, "the rest": 3}, "shares_of_the_lowest_empty_state_percent": {"Mo 4d": 60, "O 2p": 18, "In 5s": 8, "Cu 3d": 7, "the rest": 7}}, "ground_state": {"method": "r²SCAN", "program": "our DFT code", "energy_above_hull_meV_per_atom": 0, "magnetic_order": "none"}, "run_times": {"this_property": ["Our DFT code, r²SCAN single point with density of states (24 atoms, 96 k-points, 704-point k-mesh for the density of states): 36 s on 16 vCPUs (AMD EPYC)."]}}